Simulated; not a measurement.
{"title": "Selective deposition: binding and first reactions of Ru(acac)₂(CO)₂ [bis(acetylacetonato)dicarbonylruthenium] on β-Si₃N₄(0001) with 6.0 OH and 6.0 NH per nm²", "notation": "A star marks what is bound to the surface. acac is acetylacetonato and CO is carbonyl.", "series": [{"series": "Selective deposition: Ru(acac)₂(CO)₂ [bis(acetylacetonato)dicarbonylruthenium] on each surface", "what_changes": "the surface"}, {"series": "Selective deposition: each precursor on β-Si₃N₄(0001) with 6.0 OH and 6.0 NH per nm²", "what_changes": "the precursor"}], "method": {"slab": "The slab was cut from the bulk crystal, with five atomic planes. Its lowest layers are held at the bulk's places, and their cut bonds are capped with H. Its top was annealed with the learned potential PET-MAD-S 1.6, and r²SCAN+rVV10 then chose among several forms. For this record DFT relaxed all but the 60 held atoms of the slab's 150 (Si₄₅N₆₀H₃₆O₉), in a periodic cell of 13.16 by 13.16 Å at 120° (1.50 nm²) that is 30 Å high.", "dft": "Plane-wave PAW DFT, with a cutoff of 540 eV (around which the plane waves fade out), the Γ point alone, Gaussian smearing of 0.01 eV and a dipole correction. Each gas is one molecule in a box, at the same cutoff. Structures were converged on r²SCAN+rVV10's own forces, to 0.03 eV/Å unless a doubt says otherwise, by our optimiser, in which a learned potential only chooses the next point. Each energy is then a single point with a search for lower electronic states, magnetic ones included. The values in HSE06-D3(BJ), optB88-vdW, rev-vdW-DF2 and ωB97M-V are such single points on r²SCAN+rVV10's structures, and not those methods' own minima or saddles.", "search_for_poses": "Poses of the whole molecule were proposed by the learned potential PET-MAD-S 1.6.0 and another learned potential, from 240 starts and by brief heating. DFT relaxed 7 of the lowest. The bound state is the lowest that stayed whole, of those and of the reactions' own starts, and a lower one may exist.", "search_for_reactions": "The sorts of reaction were chosen by rule, from the molecule's groups and the face's sites. Each was searched with the potential PET-MAD (PET-MAD-S 1.6, learned from r²SCAN without spin), with D3(BJ) added, from many docked starts at a few sites of each kind and from the lowest poses, by climbing from half-made bonds and by driving them. A second search with a learned potential proposed further paths. DFT followed the likeliest paths of the likeliest sorts, going by their tops and by how firmly their products are held. A product is its own path's, and a lower one may lie at another site. A saddle has a negative curvature in DFT, and was followed down on both sides. No barrier was searched for between the gas, the bound state and a path's own start. A lower path, or another reaction altogether, may exist.", "warnings": "The optimiser's points go through the program's interface for dynamics, which can warn of a trajectory's energy whenever the search jumps to an unrelated structure. A real change of electronic state at a given structure shows against its single point, and is then listed as a doubt.", "states": "All of these are r²SCAN+rVV10's, unless a key names another method. An atom's number is its place in the cell, and a bonded neighbour is any atom within about 1.3 times the sum of the covalent radii, which at a saddle can be a mere contact. Energies count from the surface before the step, with any arriving gas far away. An imaginary wavenumber is from DFT's curvature along a direction that the optimiser's model gave, so its size is a lower limit. A slab's gap and edges are those of the whole thin slab at its k-points, surface states and underside included, so they aren't the material's own. Where a molecule has no bound empty level, its LUMO is a state of its box. The dipole is the whole cell's, and is positive where its positive end is on top. Lists of vibrations hold the other atoms still, and so can give a smaller imaginary one. Positions are those of the molecule and the atoms that hold it, with the vacuum along +z."}, "known_errors": ["This method's transition states missed our check against measurements: r²SCAN+rVV10 put 18 of 19, mostly of small molecules on silicon and metals, lower against the gas than experiments do, and was off by 0.38 eV on average (76% of their mean size, or 3.7 decades in a rate at 250 °C), and rev-vdW-DF2 by 0.30 eV (59%). A second check judged r²SCAN+rVV10's mean errors by pass marks that we fixed beforehand. Its measurements are mostly of small molecules, and its desorptions mostly of weakly bound ones, near 200 K. The 55 free-energy barriers to desorption from metals were 22% off, mostly too high, which passes, but is no better than guessing one value for all (rev-vdW-DF2 was 30% off, mostly too low, and misses). Without Au and Ag r²SCAN+rVV10's error is 32%, which would miss. The 31 on bare oxides and graphite were 18% off, which passes (rev-vdW-DF2 was 29% off, and misses). The 20 prefactors of desorption were 1.5 decades off, mostly too high, which only just passes, but is no better than guessing one value for all. The 16 free-energy barriers to a first reaction on metals were 26% off, mostly too low, which misses (rev-vdW-DF2 was 26% off, mostly too low, and misses). The 14 free-energy barriers to a layer's decomposition on metals were 51% off, mostly too high, which misses, and is no better than guessing one value for all (rev-vdW-DF2 was 50% off, and misses). The worst was four times too high, in a perfect layer that left its fragments no free site, and 3 more layers gave no value. The 10 chances that a precursor reacts at a collision were 4.2 decades off, too high in 8, which misses, and is no better than guessing one value for all (rev-vdW-DF2 was 4.0 decades off, too high in 8, and misses). About half of those references are our estimates from the dose that saturates a face, whereas the calculation is for its best site. The 12 chances that H₂ or CH₄ reacts at a collision with a metal were 1.6 decades off, too high in 12, which passes (rev-vdW-DF2 was 1.0 decades off, too high in 10, and passes). The 43 full layers' densities were 27% off, which misses. On metals the outcome was right for 42 of 43 molecules that react on heating, and 18 of 27 that leave whole, which misses. Another 5 of its slowest cases hadn't ended. No rate was checked for a precursor of Mo, Ru or Hf, on a native oxide, or for any precursor on a layer.", "In r²SCAN+rVV10, 39 bound states moved by 0.02 eV on average (1% of the binding), and by 0.2 eV at most. The tops of 34 fastest reactions moved by 0.11 eV (11% of the barrier): four were lower by 0.1 to 0.5 eV, and three were higher, the worst by 0.8 and 1.2 eV. Once a slower reaction's top fell by 0.5 eV, which made it the fastest. Both searches share their potentials and their rules for sites, so they can miss the same path.", "Outside the rates, energies are electronic ones, extrapolated to no smearing, with no zero-point, thermal or entropy terms and no spin–orbit coupling. They hold for this slab and coverage, and the slab's size wasn't varied for this case.", "The face is one ideal slab, without steps, defects or impurities other than any that its description names, and it carries one such molecule in each cell.", "These are calculated steps on ideal slabs, and no forecast of whether or where a film grows, even where the methods agree. A rule that we built on such steps called 22 of 50 published cases of selective deposition rightly (44%), where always saying “no selectivity” gets 25.", "The hydroxylated Si₃N₄ slab isn't in its lowest form. The values here count from the slab as it was prepared, unless they say otherwise."], "doubts": ["Some of these results are doubtful; see the notes after them."], "binding": {"value": {"quantity": "adsorption energy, which is negative where it binds. With its sign turned it's the barrier to desorption, if none lies in the way of adsorption", "eV": {"r²SCAN+rVV10": -0.91, "HSE06-D3(BJ)": -0.94, "optB88-vdW": -1.08, "rev-vdW-DF2": -0.74, "ωB97M-V": -0.97}, "agreement": "The slab's 5 methods with dispersion agree on the sign, and span 0.34 eV, or 37% of r²SCAN+rVV10's value."}, "relaxed_poses_above_the_lowest_in_r²SCAN+rVV10_eV": "0.00, 0.01, 0.05, 0.05, 0.05, 0.17, 0.17. These are the relaxations' own energies, before any search for a lower magnetic state.", "held_by": "1 hydrogen bond between its O and the face's H", "shortest_distances_Å": {"its O to the face's H": 1.76}, "states": {"the surface alone": {"bonded_neighbours_Å": {"H129": "N105 1.02", "H149": "O146 0.97"}, "bader_charges_e": {"H129": 0.42, "H149": 0.61}, "gap_eV": {"r²SCAN+rVV10": 4.69, "HSE06-D3(BJ)": 5.07}, "band_edges_from_the_vacuum_eV": {"r²SCAN+rVV10": {"highest_filled": -6.61, "lowest_empty": -1.92}, "HSE06-D3(BJ)": {"highest_filled": -7.25, "lowest_empty": -2.17}}, "dipole_e_Å": -1.2}, "the free molecule": {"bonded_neighbours_Å": {"Ru151": "C182 1.86, C180 1.86, O168 2.05, O158 2.05, O172 2.06, O154 2.06", "O154": "C153 1.27, Ru151 2.06", "O181": "C180 1.15"}, "bader_charges_e": {"Ru151": 1.44, "O154": -1.18, "O181": -1.18}, "homo_lumo_gap_eV": {"r²SCAN+rVV10": 3.42, "HSE06-D3(BJ)": 4.34}}, "the bound molecule": {"bonded_neighbours_Å": {"H129": "N105 1.02", "H149": "O146 0.99", "Ru151": "C180 1.85, C182 1.85, O168 2.04, O158 2.06, O172 2.07, O154 2.09", "O154": "C153 1.29, Ru151 2.09", "O181": "C180 1.15"}, "bader_charges_e": {"H129": 0.41, "H149": 0.64, "Ru151": 1.44, "O154": -1.21, "O181": -1.21, "sum over the atoms from the gas": 0.03}, "gap_eV": {"r²SCAN+rVV10": 3.27, "HSE06-D3(BJ)": 4.2}, "dipole_e_Å": -0.46}}, "vibrations": {"method": "r²SCAN+rVV10, harmonic, with imaginary wavenumbers written as negative", "moving_atoms": "C12H15O6Ru", "zero_point_energy_less_the_reactants_eV": 0.03, "wavenumbers_per_cm": [3228, 3198, 3194, 3165, 3144, 3143, 3139, 3101, 3101, 3100, 3099, 3034, 3032, 3027, 3024, 2086, 2011, 1598, 1587, 1555, 1550, 1492, 1480, 1472, 1472, 1464, 1461, 1459, 1447, 1435, 1420, 1382, 1380, 1379, 1376, 1289, 1284, 1225, 1218, 1050, 1046, 1043, 1041, 1040, 1038, 1031, 1025, 1020, 962, 957, 947, 945, 800, 788, 782, 698, 696, 677, 670, 665, 656, 629, 590, 566, 561, 546, 543, 524, 490, 459, 447, 434, 423, 316, 298, 279, 261, 255, 250, 232, 217, 197, 189, 168, 162, 144, 139, 129, 122, 111, 84, 82, 78, 71, 61, 53, 42, 39, 35, 24, 19, 13]}, "positions_Å": "N105 8.76 2.73 12.97; H129 9.53 2.68 13.63; O146 6.72 1.34 14.31; H149 7.19 1.30 15.18; Ru151 9.42 2.50 17.50; C152 7.22 -1.06 16.66; C153 8.44 -0.20 16.79; O154 8.25 1.05 16.56; C155 9.64 -0.77 17.18; C156 10.82 -0.09 17.52; C157 12.09 -0.88 17.67; O158 10.95 1.15 17.74; H159 7.45 -2.12 16.62; H160 6.64 -0.78 15.78; H161 6.58 -0.85 17.52; H162 9.68 -1.85 17.20; H163 11.90 -1.94 17.86; H164 12.66 -0.80 16.74; H165 12.70 -0.46 18.47; C166 5.58 4.44 17.41; C167 6.70 3.57 17.89; O168 7.76 3.66 17.19; C169 6.50 2.76 19.02; C170 7.41 1.86 19.58; C171 7.00 1.08 20.80; O172 8.59 1.61 19.17; H173 5.97 5.41 17.11; H174 5.14 3.99 16.51; H175 4.80 4.56 18.15; H176 5.54 2.84 19.49; H177 7.18 0.02 20.62; H178 7.64 1.37 21.64; H179 5.96 1.24 21.07; C180 10.31 3.25 16.06; O181 10.94 3.77 15.25; C182 10.26 3.78 18.55; O183 10.77 4.56 19.20"}, "reactions": [{"sort": "exchange of its acac with the face's O–H", "equation": "O–H* + Ru(acac)₂(CO)₂ → O–Ru(acac)(CO)₂* + Hacac", "reacting_bonds": {"where_the_path's_search_began": "at an OH bonded to one Si, with that group's own hydrogen", "bonds_to_form": ["H136–O172", "Ru151–O133"], "bonds_to_break": ["O133–H136"], "bonds_free_to_break_or_stay": ["Ru151–O168", "Ru151–O172"]}, "outcome": "Two saddles were found on the path. The product has a lower form, which a learned potential found and DFT relaxed, and the way to it wasn't calculated. DFT relaxed another start at this site to a minimum with the by-product still adsorbed, and that gives the products on the surface. No way to it was joined.", "doubts": ["Some of these results are doubtful; see the notes after them."], "values": [{"quantity": "barrier, from the bound molecule to the highest saddle", "eV": {"r²SCAN+rVV10": 1.21, "HSE06-D3(BJ)": 1.07, "optB88-vdW": 1.13, "rev-vdW-DF2": 1.17, "ωB97M-V": 1.13}, "agreement": "The slab's 5 methods with dispersion span 0.14 eV, or 12% of r²SCAN+rVV10's value."}, {"quantity": "energy of the highest saddle, from the reactants apart", "eV": {"r²SCAN+rVV10": 0.3, "HSE06-D3(BJ)": 0.13, "optB88-vdW": 0.05, "rev-vdW-DF2": 0.43, "ωB97M-V": 0.16}, "agreement": "The slab's 5 methods with dispersion agree on the sign, and span 0.38 eV, or 127% of r²SCAN+rVV10's value."}, {"quantity": "reaction energy with all the products on the surface, from the reactants apart", "eV": {"r²SCAN+rVV10": -0.75, "HSE06-D3(BJ)": -0.84, "optB88-vdW": -1.02, "rev-vdW-DF2": -0.61, "ωB97M-V": -0.85}, "agreement": "The slab's 5 methods with dispersion agree on the sign, and span 0.41 eV, or 55% of r²SCAN+rVV10's value."}, {"quantity": "reaction energy with the by-product in the gas, from the reactants apart", "eV": {"r²SCAN+rVV10": 0.9, "HSE06-D3(BJ)": 0.63, "optB88-vdW": 0.68, "rev-vdW-DF2": 0.86, "ωB97M-V": 0.85}, "agreement": "The slab's 5 methods with dispersion agree on the sign, and span 0.27 eV, or 30% of r²SCAN+rVV10's value."}, {"quantity": "the same, with the product in its settled form", "eV": {"r²SCAN+rVV10": 0.52, "HSE06-D3(BJ)": 0.42, "optB88-vdW": 0.41, "rev-vdW-DF2": 0.56, "ωB97M-V": 0.43}, "agreement": "The slab's 5 methods with dispersion agree on the sign, and span 0.15 eV, or 29% of r²SCAN+rVV10's value."}, {"quantity": "desorption energy of the by-product, which includes the surface's relaxation afterwards, with no barrier searched for", "eV": {"r²SCAN+rVV10": 1.65, "HSE06-D3(BJ)": 1.47, "optB88-vdW": 1.7, "rev-vdW-DF2": 1.47, "ωB97M-V": 1.7}, "agreement": "The slab's 5 methods with dispersion agree on the sign, and span 0.23 eV, or 14% of r²SCAN+rVV10's value."}], "states": [{"state": "the path's start", "is": "a minimum", "energy_eV": -0.72, "lengths_Å": {"H136–O172": 1.79, "Ru151–O133": 4.11, "O133–H136": 0.98, "Ru151–O168": 2.06, "Ru151–O172": 2.07}, "bonded_neighbours_Å": {"O133": "H136 0.98, Si85 1.63", "H136": "O133 0.98", "Ru151": "C182 1.85, C180 1.86, O158 2.04, O154 2.06, O168 2.06, O172 2.07", "O168": "C167 1.27, Ru151 2.06", "O172": "C170 1.29, Ru151 2.07"}, "bader_charges_e": {"O133": -1.5, "H136": 0.64, "Ru151": 1.44, "O168": -1.15, "O172": -1.2, "sum over the atoms from the gas": 0.03}, "gap_eV": {"r²SCAN+rVV10": 3.25, "HSE06-D3(BJ)": 4.18}, "dipole_e_Å": -0.56}, {"state": "saddle 1", "is": "a saddle", "energy_eV": 0.3, "lengths_Å": {"H136–O172": 1.79, "Ru151–O133": 2.91, "O133–H136": 0.98, "Ru151–O168": 2.08, "Ru151–O172": 2.9}, "angles_deg": {"O133–H136–O172": 149, "Ru151–O172–H136": 70, "H136–O133–Ru151": 76, "O168–Ru151–O133": 81, "O172–Ru151–O133": 55}, "imaginary_wavenumber_per_cm": 62, "bonded_neighbours_Å": {"O133": "H136 0.98, Si85 1.65", "H136": "O133 0.98", "Ru151": "C180 1.79, C182 1.86, O158 2.03, O154 2.06, O168 2.08", "O168": "C167 1.28, Ru151 2.08", "O172": "C170 1.28"}, "bader_charges_e": {"O133": -1.48, "H136": 0.65, "Ru151": 1.38, "O168": -1.19, "O172": -1.25}, "gap_eV": {"r²SCAN+rVV10": 2.5, "HSE06-D3(BJ)": 3.45}, "dipole_e_Å": -0.35}, {"state": "intermediate 1", "is": "a minimum", "energy_eV": -0.27, "lengths_Å": {"H136–O172": 1.72, "Ru151–O133": 2.24, "O133–H136": 1.0, "Ru151–O168": 2.11, "Ru151–O172": 3.49}}, {"state": "saddle 2", "is": "a saddle", "energy_eV": -0.15, "lengths_Å": {"H136–O172": 1.15, "Ru151–O133": 2.19, "O133–H136": 1.29, "Ru151–O168": 2.11, "Ru151–O172": 3.4}, "angles_deg": {"O133–H136–O172": 167, "Ru151–O172–H136": 39, "H136–O133–Ru151": 94, "O168–Ru151–O133": 77, "O172–Ru151–O133": 45}, "imaginary_wavenumber_per_cm": 458, "bonded_neighbours_Å": {"O133": "Si85 1.63, Ru151 2.19", "H136": "O172 1.15", "Ru151": "C180 1.83, C182 1.86, O158 2.04, O154 2.08, O168 2.11, O133 2.19", "O168": "C167 1.27, Ru151 2.11", "O172": "H136 1.15, C170 1.30"}, "bader_charges_e": {"O133": -1.49, "H136": 0.65, "Ru151": 1.42, "O168": -1.19, "O172": -1.24}, "gap_eV": {"r²SCAN+rVV10": 3.01, "HSE06-D3(BJ)": 4.04}, "dipole_e_Å": -0.31}, {"state": "the path's end", "is": "a minimum", "energy_eV": -0.16, "lengths_Å": {"H136–O172": 1.04, "Ru151–O133": 2.15, "O133–H136": 1.52, "Ru151–O168": 2.12, "Ru151–O172": 3.42}, "bonded_neighbours_Å": {"O133": "Si85 1.62, Ru151 2.15", "H136": "O172 1.04", "Ru151": "C180 1.84, C182 1.86, O158 2.04, O154 2.09, O168 2.12, O133 2.15", "O168": "C167 1.26, Ru151 2.12", "O172": "H136 1.04, C170 1.31"}, "bader_charges_e": {"O133": -1.5, "H136": 0.66, "Ru151": 1.42, "O168": -1.19, "O172": -1.24}, "gap_eV": {"r²SCAN+rVV10": 2.87, "HSE06-D3(BJ)": 3.87}, "dipole_e_Å": -0.26}, {"state": "the surface after the step", "is": "a minimum", "lengths_Å": {"Ru151–O133": 2.0}, "bonded_neighbours_Å": {"O133": "Si85 1.61, Ru151 2.00", "Ru151": "C180 1.86, C182 1.87, O158 1.98, O133 2.00, O154 2.05"}, "bader_charges_e": {"O133": -1.47, "Ru151": 1.37}, "gap_eV": {"r²SCAN+rVV10": 1.73, "HSE06-D3(BJ)": 2.87}, "band_edges_from_the_vacuum_eV": {"r²SCAN+rVV10": {"highest_filled": -5.75, "lowest_empty": -4.02}, "HSE06-D3(BJ)": {"highest_filled": -6.32, "lowest_empty": -3.45}}, "dipole_e_Å": -0.49}, {"state": "the leaving gas", "is": "a molecule of C₅H₈O₂", "lengths_Å": {"H136–O172": 1.04}, "bonded_neighbours_Å": {"H136": "O172 1.04", "O168": "C167 1.25", "O172": "H136 1.04, C170 1.31"}, "bader_charges_e": {"H136": 0.64, "O168": -1.2, "O172": -1.2}, "homo_lumo_gap_eV": {"r²SCAN+rVV10": 4.02, "HSE06-D3(BJ)": 4.88}}, {"state": "the settled product", "bonded_neighbours_Å": {"O133": "Si85 1.61, Ru151 2.09", "Ru151": "C180 1.82, C182 1.85, O158 2.04, O133 2.09, O154 2.10"}, "bader_charges_e": {"O133": -1.45, "Ru151": 1.33}, "gap_eV": {"r²SCAN+rVV10": 3.37, "HSE06-D3(BJ)": 4.45}, "dipole_e_Å": -0.73}, {"state": "the products together on the surface", "bonded_neighbours_Å": {"O133": "Si85 1.60, Ru151 2.06", "H136": "O172 1.00", "Ru151": "C180 1.85, C182 1.86, O158 2.04, O133 2.06, O154 2.07, O168 2.10", "O168": "C167 1.27, Ru151 2.10", "O172": "H136 1.00, C170 1.33"}, "bader_charges_e": {"O133": -1.5, "H136": 0.66, "Ru151": 1.46, "O168": -1.19, "O172": -1.21}, "gap_eV": {"r²SCAN+rVV10": 2.32, "HSE06-D3(BJ)": 3.27}, "dipole_e_Å": -0.03}], "vibrations_at_its_top": {"method": "r²SCAN+rVV10, harmonic, with imaginary wavenumbers written as negative", "moving_atoms": "C12H16O6Ru", "zero_point_energy_less_the_reactants_eV": -0.02, "wavenumbers_per_cm": [3303, 3186, 3180, 3162, 3142, 3142, 3136, 3103, 3101, 3100, 3089, 3085, 3035, 3031, 3028, 3018, 2104, 2038, 1598, 1583, 1560, 1554, 1487, 1478, 1470, 1469, 1465, 1464, 1453, 1447, 1432, 1416, 1381, 1379, 1374, 1370, 1295, 1272, 1220, 1214, 1068, 1046, 1043, 1042, 1041, 1038, 1035, 1029, 1028, 1014, 956, 946, 943, 937, 861, 804, 774, 703, 680, 671, 666, 654, 649, 633, 580, 574, 564, 559, 551, 531, 508, 479, 452, 441, 417, 405, 308, 273, 266, 244, 241, 226, 211, 183, 166, 155, 145, 127, 123, 120, 111, 108, 104, 97, 81, 77, 65, 52, 49, 41, 27, 22, 15, 11, -59]}, "positions_Å": {"saddle 1": "Si85 1.53 2.22 13.02; O133 1.98 1.43 14.39; H136 1.32 0.79 14.74; Ru151 1.91 1.98 17.24; C152 -2.01 2.15 19.10; C153 -0.76 2.62 18.43; O154 0.09 1.71 18.17; C155 -0.62 3.98 18.11; C156 0.43 4.55 17.40; C157 0.44 6.04 17.19; O158 1.44 3.93 16.92; H159 -1.79 1.31 19.76; H160 -2.70 1.79 18.33; H161 -2.51 2.94 19.64; H162 -1.42 4.64 18.43; H163 -0.54 6.40 16.90; H164 0.71 6.52 18.13; H165 1.17 6.30 16.43; C166 2.65 -2.27 17.89; C167 1.80 -1.10 17.49; O168 2.47 -0.02 17.32; C169 0.43 -1.28 17.31; C170 -0.44 -0.48 16.56; C171 -1.90 -0.85 16.62; O172 -0.09 0.47 15.79; H173 2.05 -3.12 18.21; H174 3.23 -2.58 17.01; H175 3.35 -1.98 18.67; H176 0.01 -2.19 17.71; H177 -2.53 0.04 16.54; H178 -2.18 -1.51 15.79; H179 -2.13 -1.39 17.54; C180 2.69 2.34 18.81; O181 3.18 2.57 19.83; C182 3.58 2.23 16.44; O183 4.63 2.38 16.03", "the surface after the step": "Si85 1.56 2.19 13.04; O133 2.15 1.33 14.26; Ru151 2.01 1.18 16.25; C152 -1.46 3.70 16.57; C153 -0.03 3.27 16.59; O154 0.22 2.15 16.04; C155 0.94 4.09 17.19; C156 2.31 3.89 17.18; C157 3.24 5.00 17.57; O158 2.95 2.83 16.83; H159 -2.03 3.09 17.28; H160 -1.89 3.51 15.58; H161 -1.58 4.75 16.82; H162 0.60 5.05 17.55; H163 2.70 5.86 17.94; H164 3.94 4.64 18.32; H165 3.82 5.28 16.69; C180 1.60 0.72 18.01; O181 1.31 0.41 19.07; C182 3.62 0.22 16.37; O183 4.61 -0.34 16.46"}, "notes_on_the_results": {"doubts": ["At saddle 1 none of the step's own bonds is clearly forming or breaking: each is either well beyond a bond's length or little changed by the unstable mode, in which O172 moves most. So it's either a very loose saddle or that of another motion on the way, such as a group's turning. Values that rest on it are this path's, and a better path may lie lower."]}}, {"sort": "loss of its CO to the gas", "equation": "Ru(acac)₂(CO)₂ → Ru(acac)₂(CO)* + CO", "reacting_bonds": {"where_the_path's_search_began": "at an OH bonded to one Si", "bonds_to_form": ["Ru151–O140"], "bonds_to_break": ["Ru151–C182"]}, "outcome": "Two saddles were found on the path. DFT relaxed another start at this site to a minimum with the by-product still adsorbed, and that gives the products on the surface. No way to it was joined. The by-product was then taken away and the rest relaxed by DFT, with no saddle for its leaving searched for.", "doubts": ["Some of these results are doubtful; see the notes after them."], "values": [{"quantity": "barrier, from the bound molecule to the highest saddle", "eV": {"r²SCAN+rVV10": 2.15, "HSE06-D3(BJ)": 1.9, "optB88-vdW": 2.02, "rev-vdW-DF2": 2.08, "ωB97M-V": 1.8}, "agreement": "The slab's 5 methods with dispersion span 0.35 eV, or 16% of r²SCAN+rVV10's value."}, {"quantity": "energy of the highest saddle, from the reactants apart", "eV": {"r²SCAN+rVV10": 1.23, "HSE06-D3(BJ)": 0.95, "optB88-vdW": 0.95, "rev-vdW-DF2": 1.34, "ωB97M-V": 0.82}, "agreement": "The slab's 5 methods with dispersion agree on the sign, and span 0.52 eV, or 42% of r²SCAN+rVV10's value."}, {"quantity": "reaction energy with all the products on the surface, from the reactants apart", "eV": {"r²SCAN+rVV10": 0.2, "HSE06-D3(BJ)": -0.07, "optB88-vdW": -0.09, "rev-vdW-DF2": 0.38, "ωB97M-V": -0.46}, "agreement": "The slab's 5 methods with dispersion disagree on the sign, and span 0.84 eV, or 420% of r²SCAN+rVV10's value."}, {"quantity": "reaction energy with the by-product in the gas, from the reactants apart", "eV": {"r²SCAN+rVV10": 0.45, "HSE06-D3(BJ)": 0.18, "optB88-vdW": 0.21, "rev-vdW-DF2": 0.6, "ωB97M-V": -0.2}, "agreement": "The slab's 5 methods with dispersion disagree on the sign, and span 0.80 eV, or 178% of r²SCAN+rVV10's value."}, {"quantity": "desorption energy of the by-product, which includes the surface's relaxation afterwards, with no barrier searched for", "eV": {"r²SCAN+rVV10": 0.25, "HSE06-D3(BJ)": 0.25, "optB88-vdW": 0.3, "rev-vdW-DF2": 0.22, "ωB97M-V": 0.26}, "agreement": "The slab's 5 methods with dispersion agree on the sign, and span 0.08 eV, or 32% of r²SCAN+rVV10's value."}], "notes": ["HSE06-D3(BJ)'s values are less sure, since the program warned of saddle 1 and saddle 2 (dispersion reference change)."], "states": [{"state": "saddle 1", "is": "a saddle", "energy_eV": 1.23, "lengths_Å": {"Ru151–O140": 2.83, "Ru151–C182": 1.94}, "angles_deg": {"C182–Ru151–O140": 118}, "imaginary_wavenumber_per_cm": 64, "bonded_neighbours_Å": {"O140": "H143 0.98, Si89 1.64", "Ru151": "C182 1.94, C180 1.95, O154 2.00, O158 2.05, O168 2.07", "C182": "O183 1.14, Ru151 1.94"}, "bader_charges_e": {"O140": -1.46, "Ru151": 1.36, "C182": 1.08}, "gap_eV": {"r²SCAN+rVV10": 2.27, "HSE06-D3(BJ)": 3.64}, "dipole_e_Å": -0.25, "other_bonds_since_the_reactants": "Ru151–O172 parted"}, {"state": "the products together on the surface", "bonded_neighbours_Å": {"O140": "H143 1.00, Si89 1.65, Ru151 2.13", "Ru151": "C180 1.82, O168 2.01, O158 2.04, O172 2.08, O140 2.13, O154 2.13", "C182": "O183 1.13"}, "bader_charges_e": {"O140": -1.45, "Ru151": 1.4, "C182": 1.21}, "gap_eV": {"r²SCAN+rVV10": 2.38, "HSE06-D3(BJ)": 3.63}, "dipole_e_Å": -0.57}, {"state": "the product without its by-product", "bonded_neighbours_Å": {"O140": "H143 1.00, Si89 1.65, Ru151 2.13", "Ru151": "C180 1.82, O168 2.00, O158 2.05, O172 2.08, O140 2.13, O154 2.14"}, "bader_charges_e": {"O140": -1.45, "Ru151": 1.39}, "gap_eV": {"r²SCAN+rVV10": 2.39, "HSE06-D3(BJ)": 3.64}, "dipole_e_Å": -0.57}], "notes_on_the_results": {"doubts": ["Another proposed path, which might be lower, came to nothing in DFT. The path has a hump, at which no saddle was found.", "At saddle 1 none of the step's own bonds is clearly forming or breaking: each is either well beyond a bond's length or little changed by the unstable mode, in which C182 moves most. So it's either a very loose saddle or that of another motion on the way, such as a group's turning. Values that rest on it are this path's, and a better path may lie lower."]}}], "other_sorts_that_were_searched": [{"sort": "exchange of its acac with the face's N–H", "equation": "N–H* + Ru(acac)₂(CO)₂ → N–Ru(acac)(CO)₂* + Hacac", "outcome": "The potential ranked it behind those above, so DFT didn't follow it."}], "rates": {"about": "Rates are by transition-state theory, from each named method's energies on r²SCAN+rVV10's structures, with a value for each temperature. The spread is the range of the methods' logarithms. rev-vdW-DF2 and optB88-vdW are close kin, so their agreement shows little. Gases are ideal, with their translation, rigid rotation, symmetry number and spin. Calculated vibrations are r²SCAN+rVV10's harmonic ones, of the whole molecule and of the surface's light atoms that it engages. A small imaginary one counts as real, and any under 50 cm⁻¹ is raised to that. Estimated vibrations come from a rule of ours, which turns a gas's rigid motions into soft vibrations and is fitted to calculated ones, so their prefactors are only typical ones. On 919 calculated states, most of them outside that fit, it misses the free energy's thermal part by 12% on average (about 13-fold in a rate at 280 °C), and by far more with bulky ligands, so it's shifted to match a like calculated state where there is one. Every site is taken to cover 0.2 nm², to match the calculated one, to ignore its neighbours and to trap each molecule that strikes it while it's empty. Desorption follows from that by detailed balance. “At once” marks a constant over kT/h, about 10¹³ s⁻¹, where this theory fails and no spread is given. A reaction's rate is how fast an unreacted site is converted for good, if that were its only reaction. A product can fall back until its by-product leaves, or until a further step uses it up, which is assumed to take a second. Only the time that a site spends unreacted is counted, so a rate can exceed that step's. The rate includes the wait for a molecule, so it can't exceed the collisions, and methods that all reach that limit may still differ on the barrier. Tunnelling, other conformers and a weakly bound molecule's free gliding are left out, so the spread isn't the whole error. These are single steps on an ideal face, and not rates of growth.", "celsius": [150, 250, 350, 450], "gas_pressure_Pa": 10, "log10_collisions_with_a_site_per_second": [4.1, 4.1, 4.0, 4.0], "the_whole_molecule": {"vibrations": "calculated", "entropy_of_adsorption_J_per_mol_K_at_250_C_and_1_bar": -225, "desorption": {"log10_prefactor_per_second_at_250_C": 19.6, "arrhenius_activation_energy_eV_at_250_C": {"r²SCAN+rVV10": 0.81, "optB88-vdW": 0.97, "HSE06-D3(BJ)": 0.84, "ωB97M-V": 0.87}, "log10_rate_constant_per_second": {"r²SCAN+rVV10": [10.0, 11.8, 13.1, "at once"], "rev-vdW-DF2": [12.0, "at once", "at once", "at once"], "optB88-vdW": [8.0, 10.3, 11.7, 12.8], "HSE06-D3(BJ)": [9.6, 11.5, 12.8, "at once"], "ωB97M-V": [9.2, 11.2, 12.6, "at once"], "spread": [4.0, null, null, null]}}, "log10_share_of_sites_taken_if_it_did_not_react": {"r²SCAN+rVV10": [-5.8, -7.7, -9.0, -9.9], "rev-vdW-DF2": [-7.9, -9.4, -10.4, -11.1], "optB88-vdW": [-3.9, -6.2, -7.7, -8.8], "HSE06-D3(BJ)": [-5.5, -7.4, -8.8, -9.7], "ωB97M-V": [-5.1, -7.1, -8.5, -9.5], "spread": [4.0, 3.2, 2.7, 2.3]}}, "reactions": [{"equation": "O–H* + Ru(acac)₂(CO)₂ → O–Ru(acac)(CO)₂* + Hacac", "vibrations": "calculated", "over_its_transition_state_from_the_bound_molecule": {"log10_prefactor_per_second_at_250_C": 13.2, "arrhenius_activation_energy_eV_at_250_C": {"r²SCAN+rVV10": 1.18, "rev-vdW-DF2": 1.14, "optB88-vdW": 1.1, "HSE06-D3(BJ)": 1.04, "ωB97M-V": 1.11}, "log10_rate_constant_per_second": {"r²SCAN+rVV10": [-0.9, 1.8, 3.6, 4.9], "rev-vdW-DF2": [-0.4, 2.2, 4.0, 5.2], "optB88-vdW": [0.0, 2.6, 4.3, 5.5], "HSE06-D3(BJ)": [0.8, 3.1, 4.7, 5.9], "ωB97M-V": [0.0, 2.5, 4.2, 5.5], "spread": [1.7, 1.3, 1.1, 1.0]}}, "log10_reverse_rate_constant_per_second": {"r²SCAN+rVV10": [2.1, 4.4, 6.0, 7.1], "rev-vdW-DF2": [2.2, 4.4, 6.0, 7.1], "optB88-vdW": [1.8, 4.1, 5.7, 6.9], "HSE06-D3(BJ)": [3.0, 5.2, 6.6, 7.7], "ωB97M-V": [2.5, 4.7, 6.2, 7.3], "spread": [1.2, 1.1, 0.9, 0.8]}, "desorption_of_its_by_product": {"log10_prefactor_per_second_at_250_C": 19.6, "arrhenius_activation_energy_eV_at_250_C": {"r²SCAN+rVV10": 1.51, "rev-vdW-DF2": 1.33, "optB88-vdW": 1.57, "HSE06-D3(BJ)": 1.33, "ωB97M-V": 1.56}, "log10_rate_constant_per_second": {"r²SCAN+rVV10": [1.6, 5.0, 7.4, 9.0], "rev-vdW-DF2": [3.7, 6.8, 8.8, 10.3], "optB88-vdW": [0.9, 4.5, 6.9, 8.6], "HSE06-D3(BJ)": [3.7, 6.8, 8.8, 10.3], "ωB97M-V": [0.9, 4.5, 6.9, 8.6], "spread": [2.8, 2.3, 1.9, 1.7]}}, "log10_chance_that_a_colliding_molecule_reacts_before_it_leaves": {"r²SCAN+rVV10": [-11.5, -10.1, -9.5, -9.0], "rev-vdW-DF2": [-12.4, -11.3, -10.5, -9.9], "optB88-vdW": [-8.8, -7.8, -7.5, -7.3], "HSE06-D3(BJ)": [-8.9, -8.4, -8.1, -7.8], "ωB97M-V": [-10.7, -9.1, -8.4, -8.1], "spread": [3.6, 3.5, 3.0, 2.6]}, "log10_rate_per_site_per_second_if_it_were_the_only_reaction": {"r²SCAN+rVV10": [-7.4, -6.0, -5.4, -5.0], "rev-vdW-DF2": [-8.3, -7.2, -6.5, -5.9], "optB88-vdW": [-4.7, -3.8, -3.5, -3.3], "HSE06-D3(BJ)": [-4.8, -4.3, -4.0, -3.8], "ωB97M-V": [-6.6, -5.0, -4.4, -4.0], "spread": [3.6, 3.4, 3.0, 2.6]}}, {"equation": "Ru(acac)₂(CO)₂ → Ru(acac)₂(CO)* + CO", "vibrations": "calculated and estimated", "over_its_transition_state_from_the_bound_molecule": {"log10_prefactor_per_second_at_250_C": 13.2, "log10_rate_constant_per_second": {"r²SCAN+rVV10": [-12.1, -7.3, -4.0, -1.6], "rev-vdW-DF2": [-11.2, -6.6, -3.4, -1.1], "optB88-vdW": [-10.6, -6.0, -3.0, -0.7], "HSE06-D3(BJ)": [-9.1, -4.8, -1.9, 0.2], "ωB97M-V": [-7.9, -3.9, -1.1, 0.8], "spread": [4.2, 3.4, 2.9, 2.4]}}, "log10_rate_per_site_per_second_if_it_were_the_only_reaction": {"r²SCAN+rVV10": [-17.9, -15.0, -13.0, -11.5], "rev-vdW-DF2": [-19.1, -16.0, -13.8, -12.2], "optB88-vdW": [-14.5, -12.2, -10.7, -9.5], "HSE06-D3(BJ)": [-14.5, -12.3, -10.7, -9.6], "ωB97M-V": [-13.0, -11.0, -9.7, -8.6], "spread": [6.1, 5.0, 4.1, 3.6]}}]}, "notes_on_the_results": {"doubts": ["The crystal's own narrow channels run straight through the slab, to its held back. Its lowest empty level lies at its back.", "D3's coefficients for Ru switch near these structures, by a step of about 0.12 eV for each such atom, so HSE06-D3(BJ)'s values are less sure."]}, "run_times": ["placing of the adsorbate's starts, by geometry alone: 9 s on 4 vCPUs (Intel Xeon).", "relaxations with a learned potential, and not DFT, 2 runs (183 atoms): 5 to 69 s each on one shared H100.", "anneals by molecular dynamics, and relaxations with a learned potential, and not DFT, 3 runs (168 to 183 atoms): 49 to 94 s each on one shared H100.", "search for poses with the learned potential PET-MAD-S 1.6.0 and D3 (183 atoms): 2,672 s on 16 vCPUs (Intel Xeon).", "r²SCAN+rVV10 relaxation, with the learned potential PET-MAD choosing the steps, 19 runs (150 to 183 atoms): 42 to 266 s each on 16 vCPUs (AMD EPYC, Intel Xeon).", "r²SCAN+rVV10 single point, with a search for lower electronic states, 24 runs (150 to 183 atoms): 46 to 424 s each on 16 vCPUs (AMD EPYC, Intel Xeon).", "r²SCAN+rVV10 relaxation of a molecule in the DFT code, with the learned potential PET-MAD choosing the steps (33 atoms): 293 s on 16 vCPUs (AMD EPYC).", "r²SCAN+rVV10 single point of a molecule in the DFT code, with a search for lower electronic states (33 atoms): 55 s on 16 vCPUs (AMD EPYC).", "search for the step's paths with the learned potential PET-MAD and D3(BJ), 3 runs (183 atoms): 5,804 to 7,173 s each on 32 vCPUs (AMD EPYC, Intel Xeon).", "first guesses at the step's saddles with the learned potential PET-MAD and D3(BJ), 3 runs (183 atoms): 563 to 760 s each on 16 vCPUs (Intel Xeon).", "searches for saddles and their ends with a learned potential, and not DFT, 9 runs (183 atoms): 26 to 811 s each on one shared H100.", "turning groups about their bonds, with no energies, 3 runs: 4 to 5 s each on 4 vCPUs (AMD EPYC, Intel Xeon).", "checks of the proposed structures with the learned potential PET-MAD and D3(BJ), 3 runs (183 atoms): 504 to 703 s each on 8 vCPUs (Intel Xeon).", "r²SCAN+rVV10 search for saddles and their ends in the DFT code, with the learned potential PET-MAD choosing the steps, 2 runs (183 atoms): 1,795 to 9,646 s each on 32 vCPUs (Intel Xeon).", "r²SCAN+rVV10 search for saddles and their ends in the DFT code, with the learned potential PET-MAD choosing the steps, 4 runs (183 atoms): 1,199 to 2,626 s each on 16 vCPUs (AMD EPYC).", "r²SCAN+rVV10 relaxation of a molecule in the DFT code, with the learned potential PET-MAD choosing the steps, 2 runs (2 to 15 atoms): 31 to 71 s each on 8 vCPUs (Intel Xeon).", "r²SCAN+rVV10 single point of a molecule in the DFT code, with a search for lower electronic states, 2 runs (2 to 15 atoms): 26 to 39 s each on 8 vCPUs (AMD EPYC, Intel Xeon).", "rev-vdW-DF2 single point, with a search for lower electronic states, 6 runs (150 to 183 atoms): 41 to 216 s each on 16 vCPUs (AMD EPYC, Intel Xeon).", "optB88-vdW single point, with a search for lower electronic states, 6 runs (150 to 183 atoms): 40 to 244 s each on 16 vCPUs (AMD EPYC, Intel Xeon).", "HSE06-D3(BJ) single point, with a search for lower electronic states, 5 runs (168 to 183 atoms): 229 to 1,332 s each on 16 vCPUs (AMD EPYC, Intel Xeon).", "ωB97M-V single point, with a search for lower electronic states, 4 runs (168 to 183 atoms): 879 to 3,523 s each on 16 vCPUs (AMD EPYC, Intel Xeon).", "rev-vdW-DF2 single point of a molecule in the DFT code, with a search for lower electronic states (33 atoms): 26 s on 16 vCPUs (AMD EPYC).", "optB88-vdW single point of a molecule in the DFT code, with a search for lower electronic states (33 atoms): 89 s on 16 vCPUs (Intel Xeon).", "HSE06-D3(BJ) single point of a molecule in the DFT code, with a search for lower electronic states (33 atoms): 57 s on 16 vCPUs (AMD EPYC).", "ωB97M-V single point of a molecule in the DFT code, with a search for lower electronic states (33 atoms): 780 s on 16 vCPUs (Intel Xeon).", "rev-vdW-DF2 single point of a molecule in the DFT code, with a search for lower electronic states, 2 runs (2 to 15 atoms): 18 to 83 s each on 8 vCPUs (AMD EPYC, Intel Xeon).", "optB88-vdW single point of a molecule in the DFT code, with a search for lower electronic states, 2 runs (2 to 15 atoms): 19 to 83 s each on 8 vCPUs (AMD EPYC, Intel Xeon).", "HSE06-D3(BJ) single point of a molecule in the DFT code, with a search for lower electronic states, 2 runs (2 to 15 atoms): 18 to 112 s each on 8 vCPUs (AMD EPYC, Intel Xeon).", "ωB97M-V single point of a molecule in the DFT code, with a search for lower electronic states, 2 runs (2 to 15 atoms): 89 to 242 s each on 8 vCPUs (Intel Xeon).", "HSE06-D3(BJ) single point, with a search for lower electronic states (150 atoms): 17 s on one H200.", "ωB97M-V single point, with a search for lower electronic states (150 atoms): 26 s on one H200.", "rev-vdW-DF2 single points on 5 structures in the DFT code, with a search for lower electronic states, 2 runs (183 atoms): 326 to 429 s each on 16 vCPUs (AMD EPYC).", "optB88-vdW single points on 5 structures in the DFT code, with a search for lower electronic states, 2 runs (183 atoms): 303 to 504 s each on 16 vCPUs (AMD EPYC, Intel Xeon).", "HSE06-D3(BJ) single points on 5 structures in the DFT code, with a search for lower electronic states, 2 runs (183 atoms): 4,080 to 4,200 s each on 16 vCPUs (Intel Xeon).", "a run of the DFT code that needed more memory, 3 runs (183 atoms): 1,422 to 7,959 s each on 16 vCPUs (AMD EPYC, Intel Xeon).", "ωB97M-V single points on 5 structures in the DFT code, with a search for lower electronic states, 2 runs (183 atoms): 3,807 to 4,136 s each on 32 vCPUs (AMD EPYC).", "r²SCAN+rVV10 force constants by finite differences in the DFT code, 39 runs (33 to 183 atoms): 84 to 1,863 s each on 16 vCPUs (AMD EPYC, Intel Xeon).", "r²SCAN+rVV10 force constants by finite differences in the DFT code, 2 runs (2 to 15 atoms): 40 to 1,183 s each on 8 vCPUs (AMD EPYC, Intel Xeon).", "ωB97M-V single point, with a search for lower electronic states (183 atoms): 968 s on 32 vCPUs (AMD EPYC)."]}